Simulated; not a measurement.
{"formula": "C22H12N2", "space_group": "P2_1/c", "property": "relaxed structure and formation energy", "method": {"name": "r²SCAN+rVV10", "program": "dft", "known_error": "On molecular and organic crystals with hydrogen in our tests, none with a Hubbard U, it put 14 formation energies 0.1 eV per atom below their measured enthalpies, and made volumes 5% too small, on average. Its competing phases and elements may have used any of our builds. Put on one zero, their energies agreed within 0.13 meV per atom in nine of ten, but about one magnetic run in fifty ended in another state."}, "notes": ["The hull is built from a list of measured and predicted phases of these elements, in the same method. Most of those were relaxed by a learned potential and then loosely by DFT, which in a few left the potential's cell as it was.", "The formation energy leaves out zero-point energy, which matters with so much hydrogen.", "The cohesive energy is relative to free atoms, and not to free molecules.", "An organic compound can lie far above the hull and still keep, since its bonds change only over high barriers.", "The groups are judged by their atoms' distances, and leave out bonds to metals.", "A label such as C1 counts that element's sites, in the structure's order.", "The formation energy is relative to graphite, H₂ molecules and N₂ molecules.", "Our list of phases has no other structure of this formula, so none was compared."], "caution": "Some of these results are doubtful; see the notes after them.", "structure": {"cell": {"a": 3.684, "b": 25.233, "c": 8.166, "beta": 112.29}, "sites": [["C", "4e", 0.0782, 0.0674, 0.1505], ["C", "4e", 0.1146, 0.1625, 0.1311], ["C", "4e", 0.0709, 0.0227, 0.5433], ["C", "4e", 0.2002, 0.0642, 0.6208], ["C", "4e", 0.2425, 0.1164, 0.2243], ["C", "4e", 0.1818, 0.6606, 0.5405], ["C", "4e", 0.248, 0.1604, 0.6258], ["C", "4e", 0.209, 0.5646, 0.5163], ["C", "4e", 0.3626, 0.1116, 0.7087], ["C", "4e", 0.3244, 0.707, 0.641], ["C", "4e", 0.3434, 0.6111, 0.6158], ["H", "4e", 0.0247, 0.1619, 0.4929], ["H", "4e", 0.1801, 0.0317, 0.2279], ["H", "4e", 0.2351, 0.201, 0.1837], ["H", "4e", 0.2012, 0.745, 0.5835], ["H", "4e", 0.3376, 0.5269, 0.5722], ["H", "4e", 0.4708, 0.1169, 0.3556], ["N", "4e", 0.3996, 0.2072, 0.6986]], "relaxed_in": "r²SCAN+rVV10", "before_relaxation": {"source": "a measured one from the Crystallography Open Database", "space_group": "P2_1/c", "cell": {"a": 3.816, "b": 25.504, "c": 8.412, "beta": 112.92}, "sites": [["C", "4e", 0.0397, 0.0693, 0.1348], ["C", "4e", 0.0669, 0.163, 0.115], ["C", "4e", 0.0684, 0.0233, 0.5425], ["C", "4e", 0.1863, 0.0638, 0.6167], ["C", "4e", 0.1922, 0.1181, 0.2051], ["C", "4e", 0.2229, 0.6608, 0.5533], ["C", "4e", 0.2236, 0.1591, 0.6209], ["C", "4e", 0.2377, 0.5659, 0.5284], ["C", "4e", 0.3423, 0.1119, 0.7022], ["C", "4e", 0.3677, 0.7062, 0.6528], ["C", "4e", 0.3725, 0.6118, 0.6266], ["H", "4e", 0.014, 0.1592, 0.5], ["H", "4e", 0.144, 0.0355, 0.207], ["H", "4e", 0.186, 0.1996, 0.161], ["H", "4e", 0.257, 0.7438, 0.603], ["H", "4e", 0.357, 0.5301, 0.584], ["H", "4e", 0.405, 0.1206, 0.324], ["N", "4e", 0.3639, 0.2063, 0.69]]}}, "values": {"formation_energy_eV_per_atom": 0.157, "energy_above_hull_meV_per_atom": 292, "cohesive_energy_eV_per_atom": 5.6, "band_gap_eV": 1.81, "gap_is_direct": false, "least_direct_gap_eV": 2.08, "density_g_per_cm3": 1.44, "volume_Å3_per_atom": 9.76, "magnetic_order": "none", "covalent_groups_of_non_metals_per_formula_unit": {"C22H12N2": 1}, "dimensions_of_bonding": 0, "is_polar": false, "nearest_neighbours_Å": {"C–H": 1.08, "C–C": 1.22, "C–N": 1.32}, "neighbours": {"C1, C2, C5 and C8": "1 H at 1.08 to 1.09 Å and 2 C at 1.37 to 1.41 Å (C–C–C 120 to 121°)", "C3": "2 C at 1.22 and 1.35 Å (179° apart)", "C4": "2 C at 1.22 and 1.41 Å (178° apart)", "C6, C9 and C11": "3 C at 1.39 to 1.43 Å", "C7 and C10": "1 H at 1.09 Å, 1 N at 1.32 to 1.35 Å and 1 C at 1.39 to 1.41 Å (N–C–C 124°)", "H1, H2, H3, H4, H5 and H6": "1 C at 1.08 to 1.09 Å", "N": "2 C at 1.32 and 1.35 Å (118° apart)"}, "lowest_mixture_of_other_formulas": [{"formula": "C", "share_of_atoms": 0.569}, {"formula": "NH3", "space_group": "P2_13", "share_of_atoms": 0.222, "formation_energy_eV_per_atom": -0.365, "structure_is_from": "the Materials Project"}, {"formula": "CH4", "space_group": "I-43m", "share_of_atoms": 0.208, "formation_energy_eV_per_atom": -0.258, "structure_is_from": "the Materials Project"}], "energy_above_that_mixture_meV_per_atom": 292}, "measured": ["Measured at an unlisted temperature: a = 3.816 Å, b = 25.504 Å, c = 8.412 Å and β = 112.92° (Crihfield et al., Crystal Growth & Design, 2003; COD 4505684). The relaxed volume is 6.8% smaller. In the measured cell, the relaxed fractional coordinates put every atom but H within 0.21 Å of its measured place, and every H within 0.31 Å. A measured place of H is often rough, above all where it was found with X-rays, which hardly see H and put it too near the atom that it is bonded to."], "notes_on_the_results": {"notes": ["DFT reaches this structure both by itself and after a learned potential has taken the relaxation's first steps. No distortion of lower symmetry was looked for, except any that an order of spins or orbitals brings, so the crystal may be unstable against one.", "Its volume ends 7% smaller than in the measured structure from which it began. The calculation leaves out thermal and zero-point expansion.", "The strongest bonds, judged by their lengths, form separate C₂₂H₁₂N₂ groups, and the shortest contact between those is H–H at 2.17 Å. Between atoms other than H it is C–C at 3.38 Å.", "No moments survive from a start with parallel spins.", "The band gap is indirect, from Γ to a point near k = (0.5, 0, −0.24). The least direct gap lies at Γ. Here k is in the reciprocal axes of the conventional cell.", "In our tests on crystals of molecules, so narrow a gap in r²SCAN+rVV10 was typically 25 to 40% narrower than HSE06's, which may itself be too narrow."]}, "run_times": {"relaxation_and_ground_state": ["The learned potential PET-MAD, first guess at the structure, which DFT may not use (72 atoms): 44 s on 4 vCPUs (Intel Xeon).", "r²SCAN+rVV10 single point, 2 runs (72 atoms, spin-polarised): 13 s (18 k-points) and 22 s (15 k-points) on 16 vCPUs.", "r²SCAN+rVV10 relaxation, 5 runs (72 atoms): from 8 s (15 k-points, 4 steps) to 1.8 min (15 k-points, 22 steps) on 16 vCPUs, summing to 3.2 min.", "r²SCAN+rVV10 single point with band energies, 3 runs (72 atoms, 18 k-points): from 22 s (bands at 28 k-points) to 44 s (bands at 69 k-points) on 16 vCPUs (Intel Xeon), summing to 91 s.", "Together these used 89 vCPU-minutes."]}}